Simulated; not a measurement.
{"formula": "Lu2Mo3O12", "space_group": "C2/c", "property": "band gap under pressure", "method": {"name": "r²SCAN, from cells of slightly less and more volume with the shape and atoms relaxed, at 0 K", "program": "dft", "known_error": "In our tests of r²SCAN on nine mostly stiff crystals without moments, the gap's dE/d ln V was on average 1.0 eV from the measured one and its dE/dP 7 meV per GPa, though a soft crystal's error per GPa can be many times that."}, "notes": ["The remaining notes are on the crystal's structure and ground state.", "In a wide-gap oxide of Ti, V, Nb, Ta, Mo or W, the gap in r²SCAN is typically 0 to 15% below the measured edge of absorption, by our tests."], "caution": "Some of these results are doubtful; see the notes after them.", "values": {"gap_slope_with_pressure_meV_per_GPa": 9.8, "gap_slope_with_log_volume_eV": -0.83, "least_direct_gap_slope_with_log_volume_eV": -0.51, "hydrostatic_bulk_modulus_GPa": 84.2}, "structure": {"cell": {"a": 7.421, "b": 11.173, "c": 11.193, "beta": 109.12}, "sites": [["Lu", "8f", 0.1669, 0.123, 0.0902], ["Mo", "4e", 0, 0.8716, 0.25], ["Mo", "8f", 0.1492, 0.388, 0.5594], ["O", "8f", 0.0569, 0.4613, 0.9159], ["O", "8f", 0.0515, 0.2809, 0.4439], ["O", "8f", 0.1299, 0.207, 0.8934], ["O", "8f", 0.133, 0.0463, 0.457], ["O", "8f", 0.1729, 0.0381, 0.7205], ["O", "8f", 0.2348, 0.313, 0.7067]], "relaxed_in": "r²SCAN", "starting_structure": "a guess, made by putting other elements into another crystal's structure, and relaxing or resizing it with learned potentials"}, "ground_state": {"method": "r²SCAN", "program": "dft", "energy_above_hull_meV_per_atom": 8, "band_gap_eV": 3.49, "magnetic_order": "none"}, "notes_on_the_results": {"notes": ["With 2% less and more volume (steps of 0.02 in ln V), and the shape and atoms relaxed, the pressure changes by +1.77 and −1.60 GPa, which is a bulk modulus of 84.2 GPa. Each 1% of volume changes a by 0.36%, b by 0.45% and c by 0.21%, and the angles too.", "The r²SCAN gap changes by +13 meV when squeezed and by −20 meV when stretched, so dE/d ln V is −0.83 eV and dE/dP is 9.8 meV per GPa.", "The least direct gap changes by +7 meV when squeezed and by −13 meV when stretched, so its dE/d ln V is −0.51 eV and its dE/dP is 6.0 meV per GPa. The two sides differ, so that slope is rough.", "A slope of under 1 eV in the volume is within the method's error, so even its sign is unsure.", "The remaining notes are on the crystal's structure and ground state.", "The crystal lies 8 meV per atom above another structure of this formula, one from the Materials Project in space group Pbcn."]}, "run_times": {"this_property": ["r²SCAN relaxation in a fixed cell, 7 runs (34 atoms, 96 k-points): from 29 s (3 steps) to 84 s (6 steps) on 16 vCPUs, summing to 5.8 min.", "r²SCAN single point with band energies, 3 runs (34 atoms, 24 k-points, bands at 52 k-points): 16 to 27 s each on 16 vCPUs, summing to 61 s.", "Together these used 1.8 vCPU-hours."]}}